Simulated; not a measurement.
{"formula": "BaS2", "space_group": "C2/c", "property": "electric field gradients and quadrupole couplings", "method": {"name": "r²SCAN+rVV10", "program": "dft", "known_error": "In our tests on 74 crystals, 83 quadrupole couplings of various elements lay typically 10% from the measured ones, and within 25% four times in five, though small ones can be far off."}, "notes": ["The gradients are for atoms at rest. Vzz is the tensor's principal value of largest size. A coupling is the size of eQVzz/h, for the isotope's tabulated quadrupole moment Q (Stone, IAEA, INDC(NDS)-0833, 2021).", "The remaining notes are on the crystal's structure and ground state.", "The gap in r²SCAN+rVV10 is typically 20 to 30% too narrow, by our tests."], "caution": "The crystal's structure or ground state is in some doubt; see the notes after the results.", "structure": {"cell": {"a": 9.304, "b": 4.742, "c": 9.024, "beta": 118.33}, "sites": [["Ba", "4e", 0, 0.1437, 0.25], ["S", "8f", 0.1612, 0.353, 0.0221]], "relaxed_in": "r²SCAN+rVV10", "starting_structure": "a measured one from the Crystallography Open Database"}, "values": {"sites": {"Ba": {"Vzz_1e21_V_per_m2": -2.25, "asymmetry": 0.29, "isotope": "137Ba", "quadrupole_coupling_size_MHz": 12.8, "highest_NQR_line_MHz": 6.51}, "S": {"Vzz_1e21_V_per_m2": 26.8, "asymmetry": 0.09, "Vzz_axis": "towards a neighbouring S", "isotope": "33S", "quadrupole_coupling_size_MHz": 44.9, "highest_NQR_line_MHz": 22.5}}}, "ground_state": {"method": "r²SCAN+rVV10", "program": "dft", "energy_above_hull_meV_per_atom": 6, "magnetic_order": "none"}, "notes_on_the_results": {"notes": ["By Löwdin's projections, S's p orbital along the axis of Vzz holds 1.04 electrons, and the two across it 1.73 each on average. These counts move charge from anions to cations, so they compare only between sites with like neighbours, and to about 0.03 electron. They can explain a change of tens of percent in a gradient, but no smaller one.", "The remaining notes are on the crystal's structure and ground state.", "Learned potentials relaxed some other structures of this formula and put them higher, and DFT didn't calculate them, so one may still be lower."]}, "run_times": {"this_property": ["r²SCAN+rVV10 single point with electric field gradients (6 atoms, 240 k-points): 6 s on 4 vCPUs (AMD EPYC).", "r²SCAN+rVV10 single point (6 atoms, 240 k-points): 19 s on 4 vCPUs (AMD EPYC).", "Together these used 1.7 vCPU-minutes."]}}